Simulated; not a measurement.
{"formula": "RbK2AlF6", "space_group": "P2_1/c", "property": "Bader charges", "method": {"name": "r²SCAN, with Bader's analysis of the density", "program": "our DFT code", "known_error": "In our tests on over 100 crystals, our DFT code's and VASP's mean charges of an element differed by 0.01 e in the median, and by about 0.3 e at most, in perchlorates, where our DFT code's match a calculation with all the electrons."}, "notes": ["A Bader charge is not an oxidation state: in a salt it's usually smaller, and in an alloy it also counts how the atoms share the space.", "Our own script averages the atoms' charges, and gives any maximum of the density on a bond between two like atoms of a non-metal or metalloid to those atoms.", "The remaining notes are on the crystal's structure and ground state.", "The gap of a halide in r²SCAN is typically 25 to 35% too narrow, by our tests."], "structure": {"cell": {"a": 6.027, "b": 6.322, "c": 10.46, "beta": 124.88}, "sites": [["Rb", "2a", 0, 0, 0], ["K", "4e", 0.2298, 0.0496, 0.7457], ["Al", "2d", 0.5, 0, 0.5], ["F", "4e", 0.2164, 0.1582, 0.4615], ["F", "4e", 0.2834, 0.7352, 0.929], ["F", "4e", 0.4057, 0.0555, 0.3045]], "relaxed_in": "r²SCAN", "starting_structure": "a calculated one from the Alexandria database"}, "values": {"mean_charges_e": {"Rb": 0.91, "K": 0.9, "Al": 2.64, "F": -0.89}, "mean_basin_volumes_Å3": {"Rb": 24.9, "K": 19.8, "Al": 3.0, "F": 16.0}}, "ground_state": {"method": "r²SCAN", "program": "our DFT code", "energy_above_hull_meV_per_atom": 32, "magnetic_order": "none"}, "run_times": {"this_property": ["Our DFT code, r²SCAN single point with Bader charges (20 atoms, 120 k-points): 11 s on 16 vCPUs (Intel Xeon)."]}}